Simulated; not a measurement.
{"formula": "WMo", "space_group": "Cmmm", "property": "Raman spectrum", "method": {"name": "harmonic modes at Γ, from force constants by perturbation theory in r²SCAN", "program": "The DFT code, with our own scripts for the modes and their symmetries", "known_error": "In our tests on 8 metals, half of 23 measured Raman lines were met within 2.1%, but three were 13 to 15% off."}, "notes": ["The k-points can move a metal's low modes far: in our tests a denser mesh raised one by half in one metal, and made a large imaginary one real in another.", "The values leave out spin–orbit coupling."], "values": {"lines_allowed_by_symmetry": 0, "strongest_line_cm-1": null, "strongest_line_percent_of_area": null, "strongest_line_efficiency_1e-9_per_cm_per_sr": 0, "total_efficiency_1e-9_per_cm_per_sr": 0, "lines": [], "optical_modes_by_where_symmetry_allows_them": {"infrared": "B1u + B2u + B3u"}}, "structure": {"cell": {"a": 3.159, "b": 4.471, "c": 4.468}, "sites": [["W", "2a", 0, 0, 0], ["Mo", "2c", 0.5, 0, 0.5]], "relaxed_in": "r²SCAN", "starting_structure": "a calculated one from the Materials Project"}, "ground_state": {"method": "r²SCAN", "program": "dft", "energy_above_hull_meV_per_atom": 7, "magnetic_order": "none"}, "notes_on_the_results": {"notes": ["There is no first-order Raman line. Weaker scattering by pairs of phonons isn't calculated.", "A separate calculation of its harmonic spectrum, by frozen waves, found no imaginary mode at its own wavevectors.", "The remaining notes are on the crystal's structure and ground state.", "The crystal lies 7 meV per atom above another structure of this formula, one from OQMD in space group Pm-3m."]}, "run_times": {"this_property": ["r²SCAN DFPT Γ-point phonons with their ground state (2 atoms, 6,912 k-points): 1.8 min on 16 vCPUs (Intel Xeon)."]}}